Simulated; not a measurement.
{"formula": "SrCuScS3", "space_group": "Cmcm", "property": "refractive index and optical absorption", "method": {"name": "r²SCAN by independent particles, moved to HSE06's gap, without excitons, local fields, phonons or spin–orbit coupling", "program": "dft", "known_error": "In our tests on 54 crystals with direct gaps over 1.2 eV, it missed the refractive index measured below the gap by 3% on average, while Abbe numbers were about a quarter too high, and absorption near the edge was often only half the measured."}, "notes": ["The onsets share the error of HSE06's gap. In our tests on 80 compounds of Cu or Ag, HSE06 missed the measured gap by 0.35 eV on average, and was usually too narrow.", "Coordinates of k are in the reciprocal axes of the conventional cell.", "The remaining notes are on the crystal's structure and ground state.", "r²SCAN puts Cu's and Ag's filled d levels too high, so such a compound's gap is typically 0.6 to 1.1 eV too narrow, and can close."], "values": {"refractive_index_at_long_wavelengths": 2.54, "electronic_permittivity": 6.44, "refractive_index_at_589_nm": 2.76, "refractive_index_at_589_nm_by_polarisation": {"along a": 2.82, "along b": 2.63, "along c": 2.82}, "birefringence_at_long_wavelengths": 0.139, "birefringence_at_589_nm": 0.192, "abbe_number": null, "onset_of_direct_absorption_at_1_per_μm_eV": 2.54, "onset_above_band_gap_eV": 0.66, "onset_of_direct_absorption_at_10_per_μm_eV": 3.26, "direct_absorption_at_589_nm_per_μm": 0, "efficiency_of_an_ideal_solar_cell_0.5_μm_thick_by_direct_absorption_percent": 11.3}, "structure": {"cell": {"a": 3.827, "b": 12.906, "c": 9.744}, "sites": [["Sr", "4c", 0, 0.2522, 0.25], ["Cu", "4c", 0, 0.5292, 0.25], ["Sc", "4a", 0, 0, 0], ["S", "4c", 0, 0.9275, 0.25], ["S", "8f", 0, 0.3679, 0.5587]], "relaxed_in": "r²SCAN", "starting_structure": "a calculated one, made by putting other elements into a structure from the Materials Project or the Crystallography Open Database and relaxing it with the learned potential PET-OMat"}, "ground_state": {"method": "r²SCAN", "program": "dft", "energy_above_hull_meV_per_atom": 0, "magnetic_order": "none"}, "notes_on_the_results": {"notes": ["Every transition is moved up by 0.79 eV, which makes the least direct gap 2.12 eV, as in HSE06. The band gap in HSE06 is 1.89 eV, and without phonons nothing is absorbed between the two.", "The transition across r²SCAN's least direct gap, at the zone-boundary point k = (0, 1, 0), is weak: its Kane energy 2|p|²/m is 0.01 eV, as a mean over polarisations (0.03 along a, 0.00 along b and 0.00 along c). The first transition at that point whose mean Kane energy is 1 eV or more lies 1.48 eV higher.", "Direct absorption that is under 1 per μm, but can still matter in a thick piece, begins at the least direct gap of 2.12 eV.", "Some polarisation reaches 1 per μm at 2.24 eV, and at 2.92 eV all of them do, a spread of 0.68 eV. By axis, it is first reached at 2.24 eV along a, 2.55 eV along b and 2.92 eV along c.", "Up to 9 eV, the mean ε₂, smoothed, has peaks of 10 at 3.8 eV, 7.7 at 5.9 eV, 7.3 at 6.8 eV and 6.7 at 8.6 eV.", "The mean index rises by 0.2153 from 656 to 486 nm, for an Abbe number of 8.2, which doesn't count, since the crystal absorbs at or near those wavelengths.", "Sunlight (AM1.5G) offers 17.3 mA/cm² above the band gap of 1.89 eV, of which a film 500 nm thick on a mirror, with no reflection at its front, absorbs 7.8 by direct transitions. With only the radiative loss of a perfect absorber with that gap, a film's efficiency would be 11.3%."]}, "run_times": {"this_property": ["HSE06 single point with band energies (12 atoms, 96 k-points, bands at 1 k-point): 34 s on 16 vCPUs (AMD EPYC).", "r²SCAN single point with independent-particle optics, 2 runs (12 atoms, 80 k-points): 14 s (1 k-point for the optics, 38 empty bands) and 4.8 min (67 empty bands) on 4 vCPUs (AMD EPYC).", "Together these used 29 vCPU-minutes."]}}